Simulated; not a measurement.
{"formula": "YMnFeSi2", "space_group": "I-4m2", "property": "magnetic moments under pressure", "method": {"name": "r²SCAN, from cells of slightly less and more volume with the shape and atoms relaxed, at 0 K", "program": "dft", "known_error": "In our tests of r²SCAN on three strongly magnetic metals, the net moment's fall with pressure was within 12% of the measured one in two of them, but three times too small in YFe₂, and in 29 crystals whose d ln m/d ln V was 1 or more, another meta-GGA found no magnetic order in half, and typically differed by a factor of two in the rest."}, "notes": ["The remaining notes are on the crystal's structure and ground state.", "r²SCAN can give a metal moments that are too large, or that the real one lacks, and can choose the wrong order."], "caution": "The crystal's structure or ground state is in some doubt; see the notes after the results.", "values": {"log_moment_slope_with_log_volume": 1.32, "hydrostatic_bulk_modulus_GPa": 107}, "structure": {"cell": {"a": 3.914, "c": 10.387}, "sites": [["Y", "2a", 0, 0, 0], ["Mn", "2c", 0, 0.5, 0.25], ["Fe", "2d", 0, 0.5, 0.75], ["Si", "4e", 0, 0, 0.3833]], "relaxed_in": "r²SCAN", "starting_structure": "a calculated one from the Open Quantum Materials Database"}, "ground_state": {"method": "r²SCAN", "program": "dft", "energy_above_hull_meV_per_atom": 0, "magnetic_order": "antiferromagnetic"}, "notes_on_the_results": {"notes": ["With 2% less and more volume (steps of 0.02 in ln V), and the shape and atoms relaxed, in the same magnetic order, the pressure changes by +2.23 and −2.04 GPa, which is a bulk modulus of 107 GPa. Each 1% of volume changes a by 0.34% and c by 0.31%.", "The integral of the spin density's size, which is 1.24 μB per atom, changes by −2.69% when squeezed and by +2.58% when stretched, so d ln m/d ln V is 1.32.", "The remaining notes are on the crystal's structure and ground state.", "In its magnetic order, a distortion strains the crystal by up to 0.9% and shifts atoms by up to 0.05 Å, which is averaged out in the structure that is given."]}, "run_times": {"this_property": ["r²SCAN relaxation in a fixed cell, 7 runs (10 atoms, 675 k-points, spin-polarised): from 36 s (2 steps) to 56 s (4 steps) on 16 vCPUs (AMD EPYC), summing to 5.3 min."]}}